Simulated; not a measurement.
{"formula": "PaCl4", "space_group": "I4_1/amd", "property": "band gap", "method": {"name": "HSE06, without phonons or spin–orbit coupling", "program": "dft", "known_error": "We have no test on such magnets, and in our tests on four magnetic dioxides of actinides HSE06 missed the measured gap by 0.3 eV on average."}, "notes": ["HSE06's band edges were sought on its k-mesh, at points where the ground state's bands lie at or near their edges, and where its own levels pointed to a narrower gap. So a place that symmetry doesn't fix is usually taken from those bands, and is only rough.", "Spin–orbit coupling, which is left out, splits a partly filled f shell, and may change this gap markedly.", "Coordinates of k are in the reciprocal axes of the conventional cell.", "The remaining notes are on the crystal's structure and ground state.", "Few compounds of Pa have been made, so a missing competing phase is likelier than usual.", "A partly filled 5f shell has several states in r²SCAN, and a calculation can end in one that is up to 0.1 eV per atom above the lowest, with another gap and another ranking of the magnetic orders.", "r²SCAN puts the filled 5f levels of protactinium too high and the empty ones too low, so the real gap may be much wider than r²SCAN's, as it was by 1.5 to 2 eV in our tests of three dioxides.", "r²SCAN+rVV10 can choose the wrong magnetic order, or give one to a crystal that really has none."], "caution": "The crystal's structure or ground state is in some doubt; see the notes after the results.", "values": {"band_gap_eV": 3.04, "gap_type": "indirect, but nearly direct", "valence_top_at": "zone-boundary point k = (1, 0, 0)", "conduction_bottom_at": "near k = (0, 0, 0.52)", "least_direct_gap_eV": 3.06, "least_direct_gap_at": "near k = (0, 0, 0.67)", "band_gap_with_spin_orbit_eV": null}, "structure": {"origin_choice": 2, "cell": {"a": 8.384, "c": 7.481}, "sites": [["Pa", "4a", 0, 0.75, 0.125], ["Cl", "16h", 0, 0.0619, 0.2009]], "relaxed_in": "r²SCAN+rVV10", "starting_structure": "a measured one from the Crystallography Open Database"}, "ground_state": {"method": "r²SCAN+rVV10", "program": "dft", "energy_above_hull_meV_per_atom": 0, "band_gap_eV": 0.86, "band_gap_with_spin_orbit_eV": 0.72, "magnetic_order": "antiferromagnetic"}, "notes_on_the_results": {"notes": ["HSE06 with spin–orbit coupling isn't set up here for magnets. The change that the coupling makes in r²SCAN+rVV10 would leave a gap of 2.90 eV, but what it does to this partly filled shell there needn't hold in HSE06.", "The remaining notes are on the crystal's structure and ground state.", "The ground state's moments on protactinium are the spins alone, without the orbital moments that spin–orbit coupling brings. The real moments on protactinium, and their order, may be quite different, or they may vanish."]}, "run_times": {"this_property": ["HSE06 single point with band energies, 2 runs (10 atoms, 3×3×3 k-mesh, bands at 5 k-points, spin-polarised): 1.7 to 2.1 min each on 16 vCPUs (AMD EPYC).", "PBEsol+U single point, 2 runs (10 atoms, 2×2×2 k-mesh, spin-polarised): 7 to 9 s each on 4 vCPUs (AMD EPYC).", "PBEsol+U search for the lowest filling of the orbitals (10 atoms, 2×2×2 k-mesh, spin-polarised, light settings): 16 s on 4 vCPUs (AMD EPYC).", "Together these used 62 vCPU-minutes."]}}